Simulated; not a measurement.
{"formula": "SrCu2O3", "space_group": "Cmmm", "property": "barrier to an ion's migration", "of": {"ion": "O", "charge": -2, "mechanism": "vacancy", "path": "the easiest that leads in all three directions"}, "method": {"name": "r²SCAN in a supercell, on paths from nudged elastic bands in the learned potential PET-OMat", "program": "The DFT code, with UPET 0.3.1 and ASE 3.30 for the paths", "known_error": ""}, "notes": ["The barrier is the least energy, above the lowest form of one isolated vacancy, at which the hops that were found join into one network in three directions. The energy to make the vacancy, its binding to other defects, and zero-point motion are left out.", "The supercell has 96 atoms and repeats every 10.5 Å, with the crystal's lattice held. The vacancy is made by removing O²⁻, against a uniform background charge, so no polaron goes with it.", "The potential's own figures and the size corrections come from structures that the learned potential PET-OMat relaxed and DFT didn't. The potential was trained on PBE, and has no notion of charge.", "Each energy has its own size correction, for the strain between the defect and its periodic copies, which the potential finds in a cell of 288 atoms.", "An element's sites are numbered in the order in which the structure lists them.", "The search follows a limited number of forms and hops, and can miss a lower path.", "Fixed settings of the search for hops, unless a run says otherwise: BFGS relaxes the defect's forms to 0.015 eV/Å or for 150 steps, whichever comes first. Each hop is first relaxed halfway along, in up to 5 of the roomiest ways past the atoms in between. Only hops that may bear on a barrier, and a few more, get a band, by one of those ways. Another way gets one only if its middle lies below that band's top, so a lower way can be missed. A band starts with 5 to 9 images between its ends, and has springs of 1 eV/Å² and the improved tangent. FIRE moves it to 0.3 eV/Å or for 25 steps, and then, with its top image climbing and looser limits for the others, to 0.04 eV/Å or for 80 steps. A band that passes a resting place is split there. A top image that hasn't settled is then moved on its own, by BFGS. A hop is given up if its ends relax to other places, if over 0.12 eV/Å is left on its top image, or if an atom jumps over 2.2 Å between images. In a larger cell BFGS relaxes each form and saddle to 0.01 eV/Å or for 110 steps, with a saddle kept from moving along its unstable mode, or along its band if none is found. It counts as lost there if its fastest atom's distance to one of its 4 nearest neighbours changes by over 0.3 Å. Any band still running 120 minutes into the search is stopped, and so is any relaxation at 180 minutes.", "Fixed settings of the denser bands in PET-OMat: up to 12 hops that still have no saddle, and may decide the easiest path or the barrier that was asked for, get such bands from two starts, and keep the lower. Those have 7 to 35 images between their ends, whatever number the run has set, and springs of 5 eV/Å². FIRE moves them whole for up to 250 steps, and only then do their top images climb, by BFGS. They are given up 220 minutes into the search, and in this potential the search's other two limits on time are 180 minutes longer than usual.", "Fixed settings of DFT's correction of a hop: it takes up to 10 quasi-Newton steps, which start from the potential's force constants and move no atom over 0.2 Å. They end once the next is predicted to change the energy by under 0.02 eV, or 0.06 after the last that is allowed, and that change is added. A saddle whose first forces reach 0.15 eV/Å (rms) is also tested by a step off it, if any step is left.", "The remaining notes are on the crystal's structure and ground state.", "The measured crystal that matches it was made under high pressure, and may be only metastable at normal pressure.", "r²SCAN can choose the wrong magnetic order, or give one to a crystal that really has none."], "caution": "Some of these results are doubtful; see the notes after them.", "values": {"barrier_in_all_three_directions_eV": 1.9, "hops_calculated_in_DFT": [{"between": "O2 and O1", "length_Å": 2.77, "direction": "in the ab plane", "saddle_above_the_lowest_form_eV": 1.9}], "neighbours_of_the_moving_ion": {"at_the_limiting_saddle": "1 Cu at 1.73 Å and 2 Sr at 2.35 Å", "nearest_other_atom_there": "Cu at 2.84 Å", "nearest_Cu_there_had_they_not_moved": "1.51 Å", "nearest_Cu_when_it_is_on_its_lattice_site": "2 at 1.91 Å"}, "size_correction_in_the_barrier_eV": -0.01, "by_the_learned_potential_alone": {"barrier_in_all_three_directions_eV": 1.93, "energies_along_the_limiting_hop_without_size_correction_eV": [0.0, 0.29, 0.97, 1.67, 1.93, 1.47, 1.14], "limiting_hop_bows_by_Å": 0.2}}, "structure": {"cell": {"a": 3.92, "b": 11.526, "c": 3.504}, "sites": [["Sr", "2a", 0, 0, 0], ["Cu", "4j", 0, 0.3347, 0.5], ["O", "2c", 0.5, 0, 0.5], ["O", "4j", 0, 0.1703, 0.5]], "relaxed_in": "r²SCAN", "starting_structure": "a calculated one from the Materials Project"}, "ground_state": {"method": "r²SCAN", "program": "dft", "energy_above_hull_meV_per_atom": 8, "magnetic_order": "antiferromagnetic"}, "notes_on_the_results": {"notes": ["As the potential relaxes it, without DFT, the vacancy is lowest at O2. It is 1.14 eV higher at O1.", "The path also needs 2 other kinds of hop, with lower saddles, which this calculation left to the potential.", "The supercell's net moment is 0.0 μB with the vacancy at rest, and 0.0 at the saddle. Each was started from one pattern of spins, and other states of the spins or orbitals, which weren't searched, could shift the barrier.", "On the potential's vacancy and saddle, r²SCAN found forces of 0.28 eV/Å (rms). Relaxing them in r²SCAN moved atoms by up to 0.16 Å. That took 2 steps for the vacancy and 3 steps for the saddle.", "Of 12 candidate hops, the potential has a finished band for 9. With no correction for the cell's size, it has the limiting hop's top at 1.93 eV. The lowest hops that this calculation left to the potential are one from O2 to O2, of 3.50 Å along c, with its top at 0.92 eV; one from O2 to O2, of 2.69 Å in the ab plane, at 0.96 eV; one from O2 to O2, of 4.42 Å, at 1.60 eV. Those with no finished band include one from O2 to O1, of 3.80 Å along b, whose roughly relaxed middle lies at 2.49 eV.", "No barrier is given for the easiest path, since DFT didn't settle the saddle in 10 steps from the learned potential's structure.", "To the potential this lattice is squeezed, with a mean pressure of 3.6 GPa, which can shift its own values. PET-OMat takes no spins as input, and learned mostly from parallel ones.", "In the supercell the potential has 0.92 eV for the saddle that limits its own easiest path, and on the same structures, with no atom moved, a second potential, MACE-MPA-0, has 0.72 eV.", "The remaining notes are on the crystal's structure and ground state.", "The crystal's relaxation began in space group Pmmn with 12 atoms in the primitive cell, and ended within 0.03 Å of the higher symmetry of space group Cmmm.", "Without a U, the gap in r²SCAN of a compound with moments on an open d shell can be several times too narrow."]}, "run_times": {"this_property": ["The learned potential PET-OMat, relaxations and nudged elastic bands for a vacancy's hops, then single points of the smaller cell in MACE-MPA-0 (95 atoms, at least 9 paths, minima and saddles relaxed again with 287 atoms): 37 min on 16 vCPUs (AMD EPYC).", "The learned potential PET-OMat, finite-difference Hessian to precondition DFT's steps, 2 runs (95 atoms): 60 to 96 s each on 4 vCPUs.", "r²SCAN single point, 8 runs (95 atoms, 1 k-point, spin-polarised, charged cell): 23 to 35 s each on 16 vCPUs (AMD EPYC), summing to 3.9 min.", "Together these used 11 vCPU-hours."]}}